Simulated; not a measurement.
{"film": "Cu", "face": "Cu(111)", "precursor": "Cu(P(CH3)3)(acac)", "co_reactants": ["H2"], "abbreviations": {"Hacac": "acetylacetone (enol), C5H8O2", "acac": "acetylacetonate, C5H7O2"}, "about": "A calculated cycle of thermal atomic layer deposition (ALD), in growth on one face of the film itself, so it says nothing of nucleation on another material. Its values are calculated, and use a measurement only where they say so. The precursor and the process may never have been tried, and volatility wasn't calculated. * marks an adsorbed species, (g) a gas and (s) a solid. Formulas show which atoms are joined, and no multiple bonds.", "caveat": "In rev-vdW-DF2's tests of this slab with Cl, CO and an adatom, a finer k-mesh than the energies' moved an energy of adsorption by up to 0.02 eV (1.4%), a wider cell (where the site was the same) by 0.03 eV (2.2%), and more held layers by 0.04 eV (3.0%), where the percentages are of those energies' mean size.", "series": ["Thermal ALD on Cu(111) with H2, in which the metal's precursor changes", "Thermal ALD on Cu(111) from Cu(P(CH3)3)(acac), in which the co-reactant changes", "Thermal ALD from Cu(P(CH3)3)(acac) and H2, in which the film or its face changes"], "conditions": "Cu(P(CH3)3)(acac) at 10 Pa for 2 s, then H2 at 100 Pa for 10 s, each followed by 5 s in vacuum.", "method": {"slab": "The slab was cut from the crystal at rev-vdW-DF2's lattice (a = 3.608 Å), and is 6.2 Å thick, with its lowest 50% of atoms held.", "dft": "Plane-wave PAW DFT in our DFT code. Each adsorbed fragment and each step was calculated alone on a slab about 11 to 14 Å wide. Learned potentials proposed poses and paths, and rev-vdW-DF2 gave the structures and the adsorbates' harmonic vibrations. r²SCAN+rVV10, optB88-vdW and RPBE are single points on those. optB88-vdW is close kin to rev-vdW-DF2, so their agreement shows little. RPBE has no dispersion, and can leave a molecule unbound on those structures, which acts as a false barrier to its landing, so its kinetics means little for bulky precursors.", "network": "The steps were listed by rule: the loss of each ligand, the scissions of small fragments, chosen transfers of H and of ligands, and the ways to volatile products. A step outside that list may be faster. A metal complex or silane that any of our cycles doses is taken only in the pose in which it lands, even where a step makes it on the face. Some have a form that is lower by 0.2 to about 2 eV, so such a step can be far too slow. A larger ligand breaks down only by the one or two routes that a rough search with the learned potential PET-MAD found easiest, and takes H in one order. That choice matters: for one Ru precursor, adding other cycles' carbon fragments cut the growth 7 to 600 times, and the precursor's own deposition thousands of times.", "rates": "Harmonic transition-state theory, on the adsorbates' own modes less a saddle's lowest, with those under 50 cm⁻¹ raised to that, and ideal gases with their full entropy. There's no tunnelling, and equivalent paths count once. Diffusion and a molecule's landing in its adsorbed state are assumed to have no barrier. An atom joins or leaves a solid, with no barrier, as a bare adatom. On a flat face a lone one usually lies well above the solid, so the last ligand may leave more easily at a real step or island. A metal atom can also do so with one of the face's O, as at a kink, and in a further run with one halogen. Either can give etching, which may or may not be real. Where DFT's layers of a compound film's own elements, or of Al or Zn, gather into islands, atoms also pass straight between those and the solids, which can speed etching as well as growth, though a step's values are a lone adatom's. Other atoms first have to leave theirs.", "simulation": "Our own mean-field rate equations, with 15 sites a nm² and nothing fitted to measurements, ran from the clean face for up to 100 cycles. Residues can go on building up for thousands, so even a growth that isn't marked as still changing may later fall, or stop. By-products never return, one with a metal, Si or B but no C or H leaves no faster than its vapour pressure in that functional allows (where it isn't also a reactant, and the calculated solids and 100 Pa of O2 can make it up; RPBE's is often many powers of ten above the others', and can give false etching), and the face keeps its structure. In a cycle, residues stay on top and block the face, and a solid that their chemical potentials favour is only noted. The precursor was also run by itself, on the steps that all its cycles on this face share, and once more with its metal's carbides, nitrides, oxides and phosphides free to grow and one atomic layer of the film within reach. Any carbon of its own can also become graphite, with no barrier, in a third such run, and in no other. In those three its own O, and its N except on a nitride, are crowded as its other fragments are. No other solid has a surface of its own, so the model can miss the growth of an oxide that ends a real window. The cycles ended sooner only where they repeated exactly, or were very slow to integrate. Any others are marked as still changing if their deposit varied by over 5% plus 0.005 atoms a nm² in the last 30, unless they swing. A swing's mean can depend on the time steps. Bare foreign adatoms that are under 1e-20 a site name no solid, unless the face also holds islands of them, or bare carbon chains.", "crowding": "A fragment's binding weakens as in DFT's layers of it, or of one with the same two or more atoms other than H, and steeply beyond the densest, which a small cell can make too sharp for a large ligand. Any other, and NH3, is raised by the layer's spreading pressure times its van der Waals footprint, and if it's volatile by at most its binding. Any attraction in DFT's layers is left out, unless single atoms gather into islands. A gas with a calculated vapour pressure counts as volatile above 1e-4 Pa, a sharp switch that can itself start or stop the growth. Only this cycle's own layers lend their curves, so another cycle on this face may crowd the same fragment differently. A molecule that may lie on top of the layer takes almost no room, so one that evaporates slowly can pile up past a layer. A metal complex's saddle is raised as its reactants are, and any other by the mean of its two sides. There are no hydrogen bonds between unlike species, so NH3 and H2O are hindered too much. In 5678 of our rev-vdW-DF2 calculations of a fragment or a saddle in a layer of another, made after this rule was chosen, the mean rise was 0.52 eV, and 0.80 eV by this rule, whose mean error was 0.50 eV (77% of the rises' mean size). 40% of those layers were of O, CO, Cl or F, and 75% on pure metals. A full layer can jam, since a step's products need their whole size in it, which can give a false lack of growth. Growth can be very sensitive to those sizes: making one residue 7% smaller cut one cycle's a hundredfold, and giving fragments that differ only in H their own sizes, in place of one, moved some onsets by over 200 K, in several functionals alike. The model also assumes that H crowds only H, that bare metal atoms crowd only each other, that a co-reactant's own O, N, halogen, Si, B, Al or Zn species crowd only each other (but for O beside a halide or oxide precursor), and that all the rest crowd each other. In DFT's layers those groups do crowd each other. The assumption stands in for a real layer's defects and for reactions on top of it, so the groups' amounts can add up to more than a real face holds. One further run has a single group. Where a layer was calculated in two cells, and its lone fragment binds more strongly in the wider one than in the narrower, that gain is left out, as is any smaller repulsion."}, "checks_against_measurements": ["This model missed our pass mark against published processes (70% of each outcome right, and temperatures within 50 K, better than guessing their median and 75% in order). So did an earlier version, whose cases guided its changes. It ran at its own doses, on flat faces, and is fitted to no case, but wasn't built blind to any. Growth counted, self-limited or not, at any temperature that the paper tried, unless one foreign solid stayed favoured. The figures are rev-vdW-DF2's. Its new cases are too few for a pass. Of 6 processes that grew the metal, it grew it in 3, but all of those are just old cases with one more dose. In 6 that grew an oxide or a nitride, it grew no metal, but nothing else either. For 7 precursors, its temperatures of decomposition were a mean 219 K from the published ones (42% of the absolute temperature; +162 K with its sign), or 120 K (23%; +40 K) if their carbon can become graphite, against 85 K for guessing their median. Many of the published ones are only upper bounds, and one is disputed. On the old cases, which are no test of the changes, it grew the metal in 19 of the 24 that did (RPBE in 4, and rev-vdW-DF2 in 2 if every adsorbate crowds every other), and wrongly in 3 of the 11 that didn't. It was off by 78 K (16%; +58 K) in 18 lowest reported temperatures of growth, against 47 K for guessing, and by 267 K (50%; +255 K) in 8 of decomposition, or 126 K (24%; +37 K) with graphite, against 86 K. Temperatures outside 50 to 650 °C count as those ends, and without graphite 9 of the 15 precursors didn't decompose below 650 °C. Most of the processes that grew the metal burn the ligands of Ru, Rh or Ir, and none confirms the model's growth from a chloride, or of a silicide or an aluminide.", "The model also missed our pass mark on published processes for Co, Cu, Ni, Pt, W and four nitrides, with no silicide or aluminide among them. They were listed beforehand, but the model was then changed after runs on closely related cycles, and a few weren't calculated. In rev-vdW-DF2 it grew the metal in 13 of 15 that did (7 if every adsorbate crowds every other, and 4 in RPBE), though two of those were only a Cu precursor's own decomposition. The count stayed at 13 until more of nitrogen's steps were added, which made it 14, but that came after these results had been seen, so the gain is no test. It grew the metal in just 2 of 12 more that had been set aside as poorer tests. It grew a conducting nitride in 2 of 10 that did, and only from 450 °C. Of 28 that gave an oxide, another nitride or nothing, it wrongly grew the conductor in 11 (4 with that crowding), and nothing in 14. With O₂ or O₃ as the only co-reactant, all 12 processes of Co, Cu, Ni and W really gave oxides, but it gave the metal in 7. It was off by a mean 122 K (23% of the absolute temperature; +89 K with its sign) in 11 lowest reported temperatures of growth, most of all on the nitrides, against 79 K for guessing their median. In 11 temperatures of decomposition, many only bounds and none on Cu or Ni, it was off by 264 K (51%; +264 K), or 135 K (26%; +84 K) with graphite, against 66 K. Those figures count as 650 °C the 2 that didn't grow below that, and the 7 that didn't decompose (1 with graphite).", "Against the tabulated enthalpies of 26 whole reactions of 12 precursors (halides, carbonyls and RuO₄), for each molecule of precursor, the mean absolute error was 1.57 eV (47% of the mean size) in rev-vdW-DF2, 1.59 (47%) in r²SCAN+rVV10, 1.94 (57%) in optB88-vdW and 1.76 (52%) in RPBE. Every one was too far uphill in every method, so the methods' spread doesn't show this error. VASP repeated three of them in all but RPBE, and was a further 0.05 to 0.36 eV uphill (2% to 13% of the error). In rev-vdW-DF2, 93 differences between them of over 0.3 eV (5.1 on average) were 15% off, and 95% had the right sign. So rev-vdW-DF2 missed our pass mark (0.5 eV and 15%). For 3 that burn two precursors' ligands, the mean absolute error was 5.53 eV (8.9% of the mean size) in rev-vdW-DF2, 4.46 (7.1%) in r²SCAN+rVV10, 5.67 (9.1%) in optB88-vdW and 4.88 (7.8%) in RPBE. So rev-vdW-DF2 missed our pass mark (the same).", "Against 15 barriers of small molecules on Ru, Rh, Ir and NiAl, derived from measurements (three are those of functionals that match molecular beams, one of them RPBE), the mean absolute error was 0.41 eV (46% of the mean size) in rev-vdW-DF2, 0.50 (55%) in r²SCAN+rVV10, 0.35 (39%) in optB88-vdW and 0.16 (18%) in RPBE. On average rev-vdW-DF2 put the 7 from the gas 0.56 eV (77%) too low, the 5 splittings on the surface 0.29 eV (31%) too low and the 3 recombinations 0.28 eV (22%) too high. In rev-vdW-DF2, 29 differences between them of over 0.2 eV (0.87 on average) were 58% off, and 86% had the right sign. So rev-vdW-DF2 missed our pass mark (0.2 eV and 25%, with differences under 50% off and 85% right in sign). RPBE met it. Trends between faces are barely tested. No measured case had a halogen, a precursor or a large ligand, or was on Mo or a silicide.", "Against 9 binding energies of H, O and small molecules on Ru, Rh and Ir, derived from measurements, the mean absolute error was 0.33 eV (29% of the mean size) in rev-vdW-DF2, 0.49 (43%) in r²SCAN+rVV10, 0.33 (29%) in optB88-vdW and 0.29 (25%) in RPBE. In rev-vdW-DF2, all of them were too strong. RPBE's error is mostly that of NH₃ and two alkanes, which it binds too weakly or not at all. In rev-vdW-DF2, 7 differences between them of over 0.2 eV (0.61 on average) were 25% off, and 100% had the right sign. So rev-vdW-DF2 missed our pass mark (0.2 eV and 25%, with differences under 50% off and 85% right in sign). Trends between faces are barely tested. No measured case had a halogen, a precursor or a large ligand, or was on Mo or a compound."], "this_network": {"fragments": 62, "steps": {"with a saddle": 85, "with an estimated top": 2}, "layers": 13}, "how_steps_are_given": "Each functional's list is the reaction energy and the barrier (electronic, in eV), and log10 of the rate constant per second at 200, 300 and 400 °C. All are for the bare face, and count from reactants that lie apart, so crowding changes them. A rate is the constant times each reactant's coverage, and a landing's is for one site at its dose's pressure. The bonds and the prefactor are rev-vdW-DF2's, and the prefactor goes with the electronic barrier at 300 °C. The lists of fastest steps rank only scissions, chosen transfers and desorption, and not additions or most other reverse steps, which may be faster.", "cycle": {"simulation": "rev-vdW-DF2's at 50 °C", "outcome": "unlimited growth", "its last cycle's balance for each Cu atom, to two figures, without traces but with side reactions, which an endless supply of gas can make huge": "2 Cu(P(CH3)3)(acac)(g) → Cu(s) + Cu(acac)2(g) + 2 P(CH3)3(g)", "route": "One closed route along that cycle's net flows, for one unit of Cu. Others run beside it, so its net reaction needn't be the balance. On balance this route takes up no H2.", "net": {"reaction": "2 Cu(P(CH3)3)(acac)(g) → Cu(s) + Cu(acac)2(g) + 2 P(CH3)3(g)", "electronic energy, and free energy at 200, 300 and 400 °C with each gas at 1 bar, in eV": {"rev-vdW-DF2": [0.54, -0.07, -0.18, -0.28], "r²SCAN+rVV10": [0.28, -0.33, -0.44, -0.55], "optB88-vdW": [0.55, -0.06, -0.17, -0.28], "RPBE": [0.63, 0.02, -0.09, -0.19]}, "agreement": "The functionals agree on the sign at 300 °C, where they differ by up to 0.35 eV, or 159% of its mean size.", "by_other_methods": {"about": "Enthalpy at 298 K, partly from measurement. The gases and the solid's free atoms are in each method, in Gaussians, with rev-vdW-DF2's vibrations. The atoms condense by their elements' measured enthalpies of sublimation (CRC Handbook, 2000), and a compound forms from its elements in rev-vdW-DF2. It has no spin–orbit coupling, whose lowering of a heavy atom would put deposition further downhill. No rate or simulation uses it. Against the tabulated enthalpies of 12 reductions of gaseous halides and oxides by H₂, the mean absolute error was 0.46 eV (20% of the mean size) in ωB97M-V, 0.55 (23%) in ωB97M(2) and 0.35 (15%) in CCSD(T). So ωB97M-V missed our pass mark (0.5 eV and 15%). On the 26 reactions by which the slabs' methods were checked, the mean absolute error was 0.72 eV (21% of the mean size) in ωB97M-V, 0.85 (25%) in ωB97M(2) and 0.32 (9.4%) in CCSD(T). On the 3 that burn ligands, the mean absolute error was 1.68 eV (2.7% of the mean size) in ωB97M-V, 1.68 (2.7%) in ωB97M(2) and 0.32 (2.1%) in CCSD(T) (on the 1 that gave a value). No scored case had Rh or Ir.", "enthalpy_at_25_°C_eV": {"ωB97M-V": 0.35, "ωB97M(2)": 1.18}}}, "doses": [{"dose": "Cu(P(CH3)3)(acac)", "sum": "2 Cu(P(CH3)3)(acac)(g) → Cu(s) + Cu(acac)2(g) + 2 P(CH3)3(g)", "steps": [{"step": "Cu(P(CH3)3)(acac)(g) → Cu(P(CH3)3)(acac)*", "times": "2", "rev-vdW-DF2": [-1.8, 0.0, 3.7, 3.7, 3.6], "r²SCAN+rVV10": [-2.34, 0.0, 3.7, 3.7, 3.6], "optB88-vdW": [-2.01, 0.0, 3.7, 3.7, 3.6], "RPBE": [0.26, 0.26, -4.7, -4.1, -3.6]}, {"step": "Cu(P(CH3)3)(acac)* → Cu(acac)* + P(CH3)3*", "times": "2", "rev-vdW-DF2": [-0.07, 0.37, 8.0, 8.7, 9.2], "r²SCAN+rVV10": [-0.1, 0.32, 8.6, 9.2, 9.6], "optB88-vdW": [0.0, 0.39, 7.8, 8.6, 9.1], "RPBE": [-0.36, 0.61, 5.4, 6.6, 7.4], "bonds_at_the_saddle": "Cu–P 2.53 Å", "log10_prefactor": 12.0}, {"step": "Cu(acac)* → Cu* + acac*", "rev-vdW-DF2": [0.57, 0.67, 5.7, 7.0, 7.8], "r²SCAN+rVV10": [0.52, 0.65, 5.9, 7.1, 7.9], "optB88-vdW": [0.53, 0.62, 6.3, 7.4, 8.2], "RPBE": [0.96, 1.08, 1.3, 3.3, 4.7], "bonds_at_the_saddle": "Cu–O 2.54 Å", "log10_prefactor": 12.8}, {"step": "Cu(acac)* + acac* → Cu(acac)2*", "rev-vdW-DF2": [0.04, 0.14, 10.9, 11.1, 11.3], "r²SCAN+rVV10": [0.05, 0.14, 10.8, 11.1, 11.3], "optB88-vdW": [-0.02, 0.09, 11.4, 11.6, 11.7], "RPBE": [0.54, 0.54, 7.2, 8.2, 9.0], "bonds_at_the_saddle": "Cu–O 2.41 Å", "log10_prefactor": 12.4}, {"step": "Cu(acac)2* → Cu(acac)2(g)", "rev-vdW-DF2": [1.55, 1.55, 1.6, 4.4, 6.4], "r²SCAN+rVV10": [2.0, 2.0, -3.2, 0.4, 2.9], "optB88-vdW": [1.8, 1.8, -1.0, 2.2, 4.5], "RPBE": [-0.94, 0.0, 13.0, 13.1, 13.1], "log10_prefactor": 18.0}, {"step": "P(CH3)3* → P(CH3)3(g)", "times": "2", "rev-vdW-DF2": [1.46, 1.46, 1.7, 4.2, 6.0], "r²SCAN+rVV10": [1.77, 1.77, -1.5, 1.5, 3.7], "optB88-vdW": [1.51, 1.51, 1.2, 3.8, 5.6], "RPBE": [0.48, 0.48, 12.2, 12.8, 13.1], "log10_prefactor": 17.1}, {"step": "Cu* → Cu(s)", "reaction_energy_eV": {"rev-vdW-DF2": -0.81, "r²SCAN+rVV10": -0.97, "optB88-vdW": -0.76, "RPBE": -0.7}}]}]}, "competing_reactions": {"fastest_steps_of_each_reactant_and_ligand": {"Cu(P(CH3)3)(acac)*": [{"step": "Cu(P(CH3)3)(acac)* → Cu(P(CH3)3)* + acac*", "rev-vdW-DF2": [0.33, 0.37, 9.1, 9.7, 10.2], "r²SCAN+rVV10": [0.28, 0.33, 9.5, 10.1, 10.5], "optB88-vdW": [0.36, 0.37, 9.0, 9.7, 10.2], "RPBE": [0.06, 0.37, 9.0, 9.7, 10.2], "bonds_at_the_saddle": "Cu–O 2.34 Å", "log10_prefactor": 13.0}, {"step": "Cu(P(CH3)3)(acac)* → Cu(acac)* + P(CH3)3*", "values": "as above"}, {"step": "Cu(P(CH3)3)(acac)* + H* → Cu(P(CH3)3)* + Hacac*", "note": "Its top isn't a converged saddle, but is held where a learned potential's was.", "rev-vdW-DF2": [0.24, 0.9, 4.6, 6.2, 7.4], "r²SCAN+rVV10": [0.56, 1.08, 2.7, 4.6, 6.0], "optB88-vdW": [0.27, 0.95, 4.1, 5.8, 7.0], "RPBE": [-0.36, 0.87, 4.9, 6.5, 7.6], "log10_prefactor": 14.2}, {"step": "Cu(P(CH3)3)(acac)* → Cu(P(CH3)3)(acac)(g)", "rev-vdW-DF2": [1.8, 1.8, -0.5, 2.7, 4.9], "r²SCAN+rVV10": [2.34, 2.34, -6.2, -2.0, 1.0], "optB88-vdW": [2.01, 2.01, -2.7, 0.9, 3.4], "RPBE": [-0.26, 0.0, 13.0, 13.1, 13.1], "log10_prefactor": 18.6}], "H2*": [{"step": "H2* → H2(g)", "rev-vdW-DF2": [0.04, 0.04, 11.2, 11.1, 11.0], "r²SCAN+rVV10": [0.05, 0.05, 11.1, 11.1, 11.0], "optB88-vdW": [0.05, 0.05, 11.1, 11.0, 11.0], "RPBE": [-0.02, 0.0, 11.9, 11.6, 11.5], "log10_prefactor": 11.4}, {"step": "H2* → 2 H*", "rev-vdW-DF2": [-0.37, 0.55, 4.8, 5.6, 6.2], "r²SCAN+rVV10": [-0.67, 0.33, 7.1, 7.5, 7.7], "optB88-vdW": [-0.27, 0.67, 3.5, 4.6, 5.3], "RPBE": [-0.19, 0.75, 2.7, 3.9, 4.7], "bonds_at_the_saddle": "H–H 1.00 Å", "log10_prefactor": 10.4}], "acac*": [{"step": "acac* → CH3C(O)CHC(CH2)O* + H*", "rev-vdW-DF2": [0.44, 1.16, 1.4, 3.2, 4.5], "r²SCAN+rVV10": [0.18, 1.05, 2.5, 4.1, 5.3], "optB88-vdW": [0.57, 1.29, -0.1, 2.0, 3.5], "RPBE": [0.95, 1.57, -3.0, -0.4, 1.4], "bonds_at_the_saddle": "C–H 1.68 Å", "log10_prefactor": 13.4}, {"step": "acac* → CH3C(CH)O* + CH3CO*", "rev-vdW-DF2": [1.1, 1.28, -0.8, 1.4, 3.1], "r²SCAN+rVV10": [1.03, 1.26, -0.6, 1.6, 3.2], "optB88-vdW": [1.2, 1.38, -1.9, 0.6, 2.3], "RPBE": [1.09, 1.5, -3.2, -0.5, 1.4], "bonds_at_the_saddle": "C–C 2.19 Å", "log10_prefactor": 12.7}], "P(CH3)3*": [{"step": "P(CH3)3* → P(CH3)3(g)", "values": "as above"}, {"step": "P(CH3)3* → P(CH3)2* + CH3*", "rev-vdW-DF2": [0.85, 1.66, -4.4, -1.4, 0.7], "r²SCAN+rVV10": [0.63, 1.66, -4.4, -1.4, 0.8], "optB88-vdW": [0.95, 1.71, -4.9, -1.8, 0.4], "RPBE": [1.01, 1.84, -6.2, -2.9, -0.5], "bonds_at_the_saddle": "C–P 2.58 Å", "log10_prefactor": 13.3}]}, "the_precursor_alone": {"about": "One dose and purge of the precursor on the clean face at 400 °C, in rev-vdW-DF2's simulation.", "gases_given_off_less_taken_up_per_nm2": {"Cu(P(CH3)3)(acac)(g)": -88, "P(CH3)3(g)": 88, "Cu(acac)2(g)": 38, "CH2CO(g)": 6.7, "Hacac(g)": 5.1, "H2O(g)": 2.6, "CH3CCH(g)": 2.4}, "left_on_each_nm2": {"CH3C(C)O*": 2.9, "CH2CC*": 1.2, "O*": 1.1, "CH3CC*": 0.084, "CH3C(CH)O*": 0.054}, "one_of_its_routes": "Cu(P(CH3)3)(acac)(g) → 1/2 Cu(s) + 1/2 Cu(acac)2(g) + P(CH3)3(g)", "steps": [{"step": "Cu(P(CH3)3)(acac)(g) → Cu(P(CH3)3)(acac)*", "values": "as above"}, {"step": "Cu(P(CH3)3)(acac)* → Cu(acac)* + P(CH3)3*", "values": "as above"}, {"step": "Cu(acac)* → Cu* + acac*", "times": "1/2", "values": "as above"}, {"step": "Cu(acac)* + acac* → Cu(acac)2*", "times": "1/2", "values": "as above"}, {"step": "Cu(acac)2* → Cu(acac)2(g)", "times": "1/2", "values": "as above"}, {"step": "P(CH3)3* → P(CH3)3(g)", "values": "as above"}, {"step": "Cu* → Cu(s)", "times": "1/2", "values": "as above"}]}, "by_thermodynamics": {"about": "Each reactant's most favourable overall reaction by itself or with the film, whatever its rate, among the calculated solids and this network's gases, by rev-vdW-DF2's free energy at 300 °C.", "Cu(P(CH3)3)(acac)": {"reaction": "2 Cu(s) + Cu(P(CH3)3)(acac)(g) → Cu3P(s) + 3 C(s) + CO2(g) + 4 CH4(g)", "electronic energy, and free energy at 200, 300 and 400 °C with each gas at 1 bar, in eV": {"rev-vdW-DF2": [-2.34, -4.97, -5.47, -5.94], "r²SCAN+rVV10": [-2.42, -5.05, -5.55, -6.03], "optB88-vdW": [-2.23, -4.86, -5.36, -5.83], "RPBE": [-2.19, -4.82, -5.31, -5.79]}, "agreement": "The functionals agree on the sign at 300 °C, where they differ by up to 0.24 eV, or 4% of its mean size."}, "H2": "none"}, "decomposition_in_the_gas": {"method": "Single points in Gaussian bases in our DFT code, on PBE0-D3(BJ) structures, for the single steps that a search with the learned potential OrbMol-v2 found likeliest. Saddles have transition-state theory's rates, and bonds that break without one a ceiling, from rejoining at every collision. The rates are for 10 Pa of the vapour in 100 Pa of N2, and are forward ones alone, so less is lost where the products rejoin. Surfaces, chains and routes of several steps aren't counted, and can be far faster. Against 5 measured rates of silanes' and aluminium alkyls' eliminations at high pressure, the rates were off by a mean factor of 18.1 in ωB97M-V, 19.8 in PBE0-D3(BJ) and 86.0 in r²SCAN-D4. As free-energy barriers, in ωB97M-V, 8 differences between them of over 0.2 eV (0.68 on average) were 29% off, and 100% had the right sign. So ωB97M-V missed our pass mark (tenfold, with differences under 50% off and 85% right in sign). No transition metal's rate was checked, nor the slowing at low pressure. These rates aren't in the simulation.", "Cu(P(CH3)3)(acac)": {"fastest_at_400_°C": "Cu(P(CH3)3)(acac) → Cu(acac) + P(CH3)3", "log10 of a ceiling on the calculated channels' forward rate per second at 200, 300 and 400 °C": {"ωB97M-V": [-0.7, 2.6, 4.8], "PBE0-D3(BJ)": [-2.0, 1.4, 3.9], "r²SCAN-D4": [-4.5, -0.6, 2.1], "ωB97M(2)": [-3.0, 0.6, 3.1], "CCSD(T)": [-1.6, 1.8, 4.1]}}, "H2": {"fastest_at_400_°C": "H2 → 2 H", "log10 of a ceiling on the calculated channels' forward rate per second at 200, 300 and 400 °C": {"ωB97M-V": [-39.8, -31.6, -25.8], "PBE0-D3(BJ)": [-38.0, -30.1, -24.5], "r²SCAN-D4": [-39.4, -31.3, -25.6], "ωB97M(2)": [-39.8, -31.6, -25.8], "CCSD(T)": [-40.2, -31.9, -26.1]}}}}, "simulated_growth": {"about": "Simulated every 25 °C. Growth is the metal's atoms a nm² in the last cycle, and counts from 0.15. It's unlimited, as in chemical vapour deposition, if it's over 30 or if a dose of the precursor by itself still deposits over a quarter as much after 200 to 1,900 s of it, on the shared steps, which lack any traps or routes that this cycle's add. That deposit may then still be changing, by tenfold or more. What one reactant deposits otherwise is named at about that share, and etching is a net loss of the metal. Such rates assume an endless supply of gas. Self-limited growth needn't be saturated, since the cycle may clear the residues that stop a reactant by itself. A window is where growth is self-limited, the metal's share of the deposit is within 9 at.% of the film's, the precursor doesn't go on depositing with its residues, and no foreign solid is named. One is named only if it's favoured at the end of every dose (in unlimited growth, of the precursor's), among the elements and the incomplete set of compounds, nearly all binary, that were calculated. The face also has to hold over one atom a nm² of each of its foreign elements, even if only in whole ligands, so a solid may be favoured within a window too. Of several, the one that gains most for each of its atoms is named, though another may be more stable. All four functionals put every checked deposition from a halide, a carbonyl or RuO4 too far uphill, by about half of its enthalpy's mean size, so a lack of growth, or etching, may be false even where they agree.", "doubt": "The precursor's carbon has no sink in the model's main runs, so any that stays shuts the face, and limits the growth by assumption. A lack of deposition by the precursor alone, or a window's upper end, is therefore no sign that it's stable. In the other limit, if its carbon can also become graphite with no barrier, which may be too easy, the precursor alone first goes on depositing at 50 °C in rev-vdW-DF2. Only bare C atoms and chains become graphite, so any other fragments can jam the face, and delay that by over 100 K. Growth counts as self-limited at 450 to 625 °C in rev-vdW-DF2; 450 to 650 °C in r²SCAN+rVV10; 500 to 600 °C in optB88-vdW, though it's unlimited at a lower temperature. Only thresholds tell the two apart, so it may still rise in step with the dose.", "rev-vdW-DF2": {"outcomes": {"50 to 300 °C": "unlimited growth", "325 to 425 °C": "unlimited growth, with solid C favoured", "450 to 625 °C": "self-limited growth", "650 °C": "unlimited growth, with solid C favoured"}, "°C": [100, 150, 200, 250, 300, 350, 400], "Cu in a cycle": [30000, 52000, 41000, 5600, 1200, 190, 50], "Cu from the precursor alone, with no sink for its carbon": [19000, 2100, 0.0054, 0, 0.014, 0.017, 0], "Cu from the precursor alone, if its residues can form solids, and its carbon graphite, with no barrier": [19000, 2100, 0.0055, 0, 0.014, 0.017, 0], "still_changing_in_the_last_cycle": "150 °C", "C left in broken ligands by its first dose": [0.78, 3.4, 10, 17, 17, 14, 13]}, "r²SCAN+rVV10": {"outcomes": {"50 to 150 °C": "unlimited growth", "175 to 425 °C": "unlimited growth, with solid C favoured", "450 to 650 °C": "self-limited growth"}, "°C": [100, 150, 200, 250, 300, 350, 400], "Cu in a cycle": [28000, 71000, 60000, 320, 5800, 580, 70], "Cu from the precursor alone, with no sink for its carbon": [2600, 13000, 0, 0, 0, 0.0063, 0.011], "Cu from the precursor alone, if its residues can form solids, and its carbon graphite, with no barrier": [2600, 13000, 0, 0, 0, 0.01, 0.021], "C left in broken ligands by its first dose": [4.6, 7.6, 13, 12, 17, 17, 16]}, "optB88-vdW": {"outcomes": {"50 to 325 °C": "unlimited growth", "350 to 475 °C": "unlimited growth, with solid C favoured", "500 to 600 °C": "self-limited growth", "625 to 650 °C": "unlimited growth, with solid C favoured"}, "°C": [100, 150, 200, 250, 300, 350, 400], "Cu in a cycle": [58000, 77000, 720, 210, 2000, 750, 140], "Cu from the precursor alone, with no sink for its carbon": [56000, 74000, 0.02, 0.01, 0.029, 0.029, 0], "the same if its residues can form solids": [56000, 74000, 0.025, 0.017, 0.029, 0.062, 0.11], "Cu from the precursor alone, if its residues can form solids, and its carbon graphite, with no barrier": [56000, 74000, 0.025, 0.017, 0.029, 0.062, 0.12], "still_changing_in_the_last_cycle": "175 °C", "C left in broken ligands by its first dose": [0.081, 0.45, 4.9, 16, 17, 15, 12]}, "RPBE": {"outcomes": {"50 to 650 °C": "no growth of Cu"}, "°C": [100, 150, 200, 250, 300, 350, 400], "Cu in a cycle": [0, 0, 0, 0, 0, 0, 0], "Cu from the precursor alone, with no sink for its carbon": [0, 0, 0, 0, 0, 0, 0], "Cu from the precursor alone, if its residues can form solids, and its carbon graphite, with no barrier": [0, 0, 0, 0, 0, 0, 0], "C left in broken ligands by its first dose": [0, 0, 0, 0, 0, 0, 0], "at_400_°C_where_the_cycles_give_no_growth": {"left_on_each_nm2": {}, "most_limiting_step": "Cu(P(CH3)3)(acac)* → Cu(P(CH3)3)* + acac*, in the dose and purge of Cu(P(CH3)3)(acac). Its barrier on the bare face is 0.37 eV. Made ten times faster both ways, it raises the growth a few cycles later from 5.8e-06 to 4.7e-05, the most of 22 tried that pile up no residue. Over the last 20 of 200 more cycles the mean growth is 4.7e-05 with that haste, and 5.8e-06 without."}}, "rev-vdW-DF2, if every adsorbate crowds every other": {"50 to 325 °C": "unlimited growth", "350 to 425 °C": "unlimited growth, with solid C favoured", "450 to 650 °C": "self-limited growth"}}, "one_simulated_cycle": {"about": "Cycle 11 of rev-vdW-DF2's simulation at 50 °C, on each nm². Only the largest amounts are given.", "doses": [{"dose": "Cu(P(CH3)3)(acac)", "gases_given_off_less_taken_up": {"Cu(P(CH3)3)(acac)(g)": -3600, "P(CH3)3(g)": 3600, "Cu(acac)2(g)": 1800, "Hacac(g)": 0.05, "H2(g)": 0.0071}, "left_after_its_purge": {"acac*": 2.4, "P(CH3)3*": 0.18, "H*": 0.061}}, {"dose": "H2", "gases_given_off_less_taken_up": {"Hacac(g)": 0.27, "H2(g)": -0.17, "P(CH3)3(g)": 0.019}, "left_after_its_purge": {"acac*": 2.1, "P(CH3)3*": 0.16, "H*": 0.12}}]}, "simulated_window_up_to_400_°C": {"rev-vdW-DF2": "none", "r²SCAN+rVV10": "none", "optB88-vdW": "none", "RPBE": "none", "agreement": "No functional has one.", "rev-vdW-DF2, if every adsorbate crowds every other": "none"}}